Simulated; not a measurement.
{"formula": "Fe5Rh", "space_group": "Cmmm", "property": "magnetic ground state among collinear orders", "method": {"name": "r²SCAN", "program": "dft", "known_error": "On metals of V to Ni other than oxides and halides in our tests, it told rightly whether a magnet has a net moment or is an antiferromagnet in 82 of 96, made strong magnets' net moments 14% too large on average, and gave moments to 13 of 22 that have no magnetic order. Its competing phases and elements may have used any of our builds. Put on one zero, their energies agreed within 0.13 meV per atom in nine of ten, but about one magnetic run in fifty ended in another state."}, "notes": ["The moments are spins alone, and a site's is that within a sphere whose radius is about 0.4 of its atom's shortest bond.", "A label such as Fe1 counts that element's sites, in the structure's order.", "Moments that are too large can reverse the polarisation's sign, as they do in iron.", "r²SCAN puts the magnetic metals Cr, Fe and Co too low in energy beside many of their compounds, so one that has been made can seem unstable, most of all where that element is among its competing phases.", "In our tests r²SCAN made most magnetic metals' net moments too large, a few by over half. A weak moment can be several times too large, and even a large one may not be real."], "caution": "Some of these results are doubtful; see the notes after them.", "values": {"magnetic_order": "ferromagnetic", "kind_of_order_is_decided_in_this_method": true, "net_moment_μB_per_formula_unit": 14.8, "magnetisation_T": 2.34, "site_moments_μB": {"Fe1": 2.84, "Fe2": 2.95, "Fe3": 2.95, "Rh": 0.93}, "spin_polarisation_at_fermi_level_percent": -59, "list_of_orders": [{"order": "parallel spins", "energy_meV_per_magnetic_atom": 0}, {"order": "spins opposed in none of the Fe2–Fe2 pairs at 2.49 Å, half of the Fe2–Fe3 pairs at 2.50 Å, half of the Fe1–Fe3 pairs at 2.52 Å and none of the Fe3–Fe3 pairs at 2.52 Å", "energy_meV_per_magnetic_atom": 204}, {"order": "spins opposed in half of the Fe2–Fe2 pairs at 2.49 Å, none of the Fe2–Fe3 pairs at 2.50 Å, none of the Fe1–Fe3 pairs at 2.52 Å and half of the Fe3–Fe3 pairs at 2.52 Å", "energy_meV_per_magnetic_atom": 205}, {"order": "spins opposed in all of the Fe2–Fe2 pairs at 2.49 Å, half of the Fe2–Fe3 pairs at 2.50 Å, half of the Fe1–Fe3 pairs at 2.52 Å and none of the Fe3–Fe3 pairs at 2.52 Å", "energy_meV_per_magnetic_atom": 329}]}, "structure": {"cell": {"a": 4.111, "b": 8.788, "c": 4.087}, "sites": [["Fe", "2a", 0, 0, 0], ["Fe", "4i", 0, 0.3297, 0], ["Fe", "4j", 0, 0.1667, 0.5], ["Rh", "2c", 0.5, 0, 0.5]], "relaxed_in": "r²SCAN", "starting_structure": "a calculated one from the Alexandria database"}, "ground_state": {"method": "r²SCAN", "program": "dft", "energy_above_hull_meV_per_atom": 8}, "notes_on_the_results": {"notes": ["By their coarse meshes of k-points, the list's energies can be several meV off.", "The polarisation is averaged over about 0.1 eV, and is negative since it favours the minority spin.", "Another structure of this formula, one from Alexandria in space group C2/m, lies 8 meV per atom below the crystal.", "This is the lowest state found from 28 collinear starts. The list's distances and energies, per Fe, are from rougher runs with fewer k-points, on the structure relaxed from parallel spins. With the two compared states relaxed and with the full k-points, the best other state (spins opposed in half of the Fe2–Fe2 pairs at 2.49 Å, none of Fe2–Fe3 at 2.50 Å, none of Fe1–Fe3 at 2.52 Å and half of Fe3–Fe3 at 2.52 Å) lies 187 meV per Fe higher. The list leaves out further states, from +235 up.", "The ground state leaves out spin–orbit coupling, which is strong on Rh, and can change or remove the moments, and with them the order and any gap."]}}